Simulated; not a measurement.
{"defect": "a vacancy of O", "passivant": "Cl", "place": "0.3 Å into the amorphous Si₄O₅N₂ from interface 1, Si(001) under Si₄O₅N₂", "stack": "Si₄O₅N₂ on Si(001)", "series": ["the passivants of one O vacancy (at O224, a vacancy of O) in a stack of Si₄O₅N₂ on Si(001), by the passivant"], "model": "The clean cell has 236 atoms and is 11.5 × 11.5 Å in the plane. It repeats 18 Å of Si and 11 Å of amorphous Si₄O₅N₂, with no vacuum. In the plane the Si has r²SCAN's lattice constant (a = 5.444 Å). The film is one small, fully bonded network of about 2.4 g/cm³, which stands in for the glass. The channel's atoms with one, two and three bonds to O or N number 4, 4 and 1 at interface 1, and 4, 5 and 3 at interface 2. The cell is one of 48 networks that were annealed by switching bonds under a model of springs, with six H atoms on chosen sorts of site. The learned potential PET-MAD relaxed the lowest, and r²SCAN chose among eight for a low energy, a clean gap, a small field in the channel and a usual density. The cell was aged until 47 anneals and pushes with PET-MAD proposed nothing that r²SCAN put 0.01 eV lower. r²SCAN then relaxed its atoms and its period. A real interface has many local structures, and this is only one.", "method": "Plane-wave PAW DFT in our DFT code, with waves that fade out about a cutoff of 510 eV and end at 561, the one k-point (¼, ¼, ¼) and 0.01 eV of Gaussian smearing. The meta-GGA r²SCAN and the screened hybrid HSE06 each relaxed all the atoms, at a fixed lattice. The learned potential PET-MAD, which knows no charge, relaxed 46 starts of the bare defect and 50 with the passivant, and proposed their forms. Rough neutral single points, and then the relaxed states' orbitals, suggested which charges could be stable with the Fermi level between about -1.6 and 2.7 eV on HSE06's scale below. No charge past ±4 was tried, nor past ±2 in a cell that differs from the clean one only by an O atom or an added H. r²SCAN relaxed the likeliest forms, and any that were built by rule, with the charge +2, +1 or 0 when bare and +1, 0 or −1 with the passivant. In each charge that the bare defect or the passivated one held, it also relaxed any new form among the lowest two that another learned potential found from those forms and 32 or more distortions. For the bare and the passivated defect that search had two rounds, whose starts and forms are counted together, repeats included. The second had more and other distortions, and handed up to twice as many forms to r²SCAN. HSE06 relaxed the lowest of them, and further starts. Each charge's lowest state was then solved again with a free spin and a search for lower electronic states. A charge counts only if it stays at the defect, and its periodic images are removed by this study's own solution of Komsa and Pasquarello's model for layered dielectrics. The single points are only of the charges that HSE06 holds. So small a cell can't show a shallow level. A layer's band edges are calculated apart, in the same functional on a k-mesh, and lined up by the potential at its inner atoms. They are the bulk material's, and lack a thin layer's confinement, though a monolayer's are those of the lone sheet. A crystal's have r²SCAN's shift from spin–orbit coupling, which nothing else has, and a glass's lie in the tails of its bands. No energy has vibrations or temperature.", "known_errors": "Against 10 measured activation energies of H₂'s reaction with dangling bonds and of the H's loss, with zero-point terms, HSE06 was 0.35 eV off on average (16% of their size). That missed our marks, but beat predicting no change between like cases. The others' mean misses were: HISS 0.36 eV (17%), r²SCAN 0.39 eV (18%). At the Si and Ge of a channel, its barriers counted from H₂ in the gas were on average 0.33 eV too low (21%), and its energies to free an H atom 0.48 eV too high (18%). Some of the measured barriers count from H₂ dissolved in the oxide, which could move that first error by 0.1 eV (6%) either way. Those are all in Si, SiGe, SiC or SiO₂, and no other material's, passivant's or step's energy was checked. r²SCAN's anharmonic X–H stretches were on average 2.6% from 12 measured ones, some of them on free surfaces. That failed our check, as it did no better between like cases than predicting no change. Against 10 measured levels of dangling bonds at Si and SiC under SiO₂, HSE06 was 0.58 eV off on average (28% of the gap). That failed our check, as it did no better between like cases than predicting no change. On Si its +1/0 levels were on average 0.31 eV too low (28%), and its 0/−1 levels 0.13 eV too high (12%). On SiC those of a C adatom over a second-layer C, which may not be the measured centre, were 2.01 eV too high (62%). Against 46 measured levels of main-group defects in bulk crystals, placed in the middle of such stacks' channels, HSE06 gave a value for 43, and was 0.13 eV off on average (7% of the gap). That missed our marks, but beat predicting no change between like cases. Against 24 measured levels of transition metals placed likewise, HSE06 was 0.18 eV off on average (13% of the gap). That passed our check. Against 9 measured levels in insulators, which are less surely assigned, HSE06 gave a value for 7, and was 0.54 eV off on average (8% of the insulator's calculated gap), mostly too low. That missed our marks, but beat predicting no change between like cases. Against 36 measured valence offsets at insulators, HSE06 was 0.73 eV off on average (36% of their size), mostly too low. That missed our marks, but beat predicting no change between like cases. HSE06's isotropic hyperfine couplings were a median of 22% from 9 measured ones. That missed our marks, but beat predicting no change between like cases. A 4×4 k-mesh moved r²SCAN's formation energies of seven defects by up to 0.03 eV (about 1%) in a stack on Si that is 12 Å wide, and a Si vacancy's by 0.18 eV (about 5%) in one of 11 Å. The search for forms had one round unless the method says two, and it can miss a lower one, above all in a glass. After one round, a harder search put some charge over 0.1 eV lower in r²SCAN in 18 of 70 random defects, by 0.55 eV on average (19% of those formation energies) and up to 1.3. After two, a third round did so in 8 of 50 others, by 0.47 eV on average (23% of those formation energies) and up to 1.0. A state with fewer than two unpaired electrons had our DFT code's light search for lower electronic states, and its standard one lowered none of 180 such states. In 139 defects, VASP's r²SCAN levels on the same structures differed by 0.02 eV on average (0.8% of the first layer's HSE06 gap). In 73 cases drawn at random, a wider search from another seed found a passivated form over 0.1 eV lower in r²SCAN for 21, by up to 3.44 eV (74% of its binding energy). In 69 cases, VASP's r²SCAN binding energy on the same structures differed by 0.03 eV on average (0.5%).", "notes": ["In HSE06's charge −1 the passivant has left the defect's own atoms, and bonds to Si147.", "Bare: Other charges were tried only in r²SCAN, which gave none that HSE06 took up. This cell can't show a shallow level.", "Bare: The defect may have further levels in its own layer's wider gap, since a charge whose orbital lies in the bands of Si can't be kept on it here.", "With the passivant: The defect may have further levels in its own layer's wider gap, since a charge whose orbital lies in the bands of Si can't be kept on it here.", "With the passivant: In charge 0 it lies 2.2 Å into the amorphous Si₄O₅N₂ from interface 1, Si(001) under Si₄O₅N₂.", "With the passivant: In charge −1 it lies 2.7 Å into the amorphous Si₄O₅N₂ from interface 1, Si(001) under Si₄O₅N₂."], "conventions": "Edges, levels and orbitals count from each functional's own valence edge of Si, where that layer comes nearest to the bare defect. A built-in field makes that edge vary with depth, which moves any energy that changes the charge. A binding energy is what it takes to remove the passivant, and a reaction energy is negative where passivation gives energy off. An energy at an edge or at mid-gap has the Fermi level there in Si, and each defect in its lowest held charge. Atoms keep their numbers in the clean stack, added ones follow those, and z runs across the layers. Each near atom is at its periodic image nearest the defect, so a bond may cross the cell's edge. An IAO charge is an atom's charge in our DFT code's intrinsic atomic orbitals.", "band_edges_eV": {"HSE06": {"Si": {"valence": 0.0, "conduction": 1.13}, "amorphous Si₄O₅N₂": {"valence": -2.48, "conduction": 3.52}}, "HISS": {"Si": {"valence": 0.0, "conduction": 1.41}, "amorphous Si₄O₅N₂": {"valence": -2.81, "conduction": 4.05}}, "TASK": {"Si": {"valence": 0.0, "conduction": 1.0}, "amorphous Si₄O₅N₂": {"valence": -2.36, "conduction": 4.26}}, "r²SCAN": {"Si": {"valence": 0.0, "conduction": 0.76}, "amorphous Si₄O₅N₂": {"valence": -2.09, "conduction": 2.95}}, "G₀W₀ from HSE06, in the bulk crystal, on HSE06's scale, with no like correction to the defect's levels": {"known_error": "G₀W₀'s edges aren't shown to be better than the hybrids'.", "Si": {"valence": -0.55, "conduction": 0.86}}}, "binding_energy_eV": {"against a free Cl atom": {"with both in charge 0": {"HSE06": 1.87, "HISS": 2.01, "r²SCAN": 2.11}, "at the valence edge": {"HSE06": 2.39, "HISS": 2.68, "r²SCAN": 2.22}, "at mid-gap": {"HSE06": 1.87, "HISS": 2.01, "r²SCAN": 2.11}, "at the conduction edge": {"HSE06": 2.1, "HISS": 2.28, "r²SCAN": 2.34}}}, "reaction_energy_at_mid-gap_eV": {"exchanging atoms with Cl₂ molecules": {"HSE06": -0.57, "HISS": -0.8, "r²SCAN": -0.81}, "from HCl, giving off 1/2 H₂": {"HSE06": 0.41, "HISS": 0.22, "r²SCAN": 0.16}}, "effect on the gap of Si": {"bare, it is neutral across the gap; with the passivant, it has a deep level in the gap": ["HSE06", "HISS", "TASK", "r²SCAN"]}, "lowest_held_charges_as_the_Fermi_level_rises_through_that_gap": {"bare": {"HSE06": ["0"], "HISS": ["0"], "TASK": ["0"], "r²SCAN": ["0"]}, "passivated": {"HSE06": ["+1", "0", "−1"], "HISS": ["+1", "0", "−1"], "TASK": ["+1", "0", "−1"], "r²SCAN": ["+1", "0", "−1"]}}, "charge_transition_levels_eV": {"bare": "No deep level was found.", "passivated": {"+1/0": {"HSE06": 0.51, "HISS": 0.68, "TASK": 0.01, "r²SCAN": 0.12}, "0/−1": {"HSE06": 0.9, "HISS": 1.13, "TASK": 0.74, "r²SCAN": 0.53}}}, "agreement_of_the_functionals": {"spread_of_the_binding_energy_at_mid-gap": "0.24 eV, or 13% of HSE06's binding energy", "all_give_the_reaction_with_the_elements_one_sign": true}, "bare_at_mid-gap_in_HSE06": [{"charge": "0", "net_spin_moment_mu_B": 0, "atoms": [{"atom": "Si169", "bonds_angstrom": {"O223": 1.653, "O206": 1.688, "N129": 1.821, "Si110": 2.52}, "bond_angles_degrees": [97.5, 97.8, 100.4, 113.4, 116.9, 130.8], "iao_charge": 1.37, "iao_charge_in_the_clean_stack": 1.75}, {"atom": "Si110", "bonds_angstrom": {"Si101": 2.378, "Si102": 2.41, "Si169": 2.52, "Si109": 2.568}, "bond_angles_degrees": [98.8, 100.9, 103.8, 109.2, 120.0, 121.4], "iao_charge": -0.11, "iao_charge_in_the_clean_stack": 0.55}], "distances_across_the_defect_angstrom": {"Si169–Si110": 2.52}, "new_bonds_angstrom": {"Si110–Si169": 2.52}, "largest_move_of_a_host_atom_angstrom": {"within 5 Å": 0.32, "beyond": 0.16}, "included_correction_for_periodic_images_eV": 0.0}], "higher_forms_with_the_passivant": {"charge +1": {"r²SCAN": [{"eV_higher": 0.23, "net_spin_moment_mu_B": 0, "new_bonds_angstrom": {"Si169–Cl237": 2.0}}]}, "charge 0": {"r²SCAN": [{"eV_higher": 0.46, "net_spin_moment_mu_B": 1, "new_bonds_angstrom": {"Si169–Cl237": 2.06}}, {"eV_higher": 1.2, "net_spin_moment_mu_B": 1, "new_bonds_angstrom": {"Si110–Cl237": 2.11}}]}, "charge −1": {"r²SCAN": [{"eV_higher": 0.13, "net_spin_moment_mu_B": 0, "new_bonds_angstrom": {"Si169–Cl237": 2.03}}, {"eV_higher": 1.05, "net_spin_moment_mu_B": 0, "new_bonds_angstrom": {"Si169–Cl237": 2.07}}]}}, "run_times": ["r²SCAN relaxation in our DFT code, 9 runs (235 to 236 atoms): 60 to 543 s each on 16 vCPUs (AMD EPYC, AMD EPYC 9755, Intel Xeon).", "search of the defect's forms with the learned potential PET-MAD, 4 runs (235 to 236 atoms): 207 to 405 s each on 16 vCPUs (AMD EPYC, Intel Xeon).", "r²SCAN single point with a search for lower states in our DFT code, 2 runs (235 to 236 atoms): 93 to 193 s each on 16 vCPUs (AMD EPYC, Intel Xeon).", "r²SCAN rough single points on the proposed forms in our DFT code, 6 runs (235 to 236 atoms): 35 to 218 s each on 16 vCPUs (AMD EPYC, AMD EPYC 9755, Intel Xeon).", "relaxations with a learned potential, and not DFT, 8 runs (235 to 236 atoms): 3 to 14 s each on one shared H100.", "HSE06 relaxation in our DFT code, 2 runs (235 to 236 atoms): 245 to 352 s each on 16 vCPUs (AMD EPYC, Intel Xeon).", "HSE06 single point with a search for lower states in our DFT code (236 atoms): 29 s on one H200.", "HSE06 single point with a search for lower states in our DFT code (235 atoms): 1,079 s on 32 vCPUs (AMD EPYC 9755).", "HISS single point with a search for lower states in our DFT code (235 atoms): 490 s on 32 vCPUs (AMD EPYC).", "HISS single point with a search for lower states in our DFT code (236 atoms): 48 s on one H200.", "TASK single point with a search for lower states in our DFT code, 2 runs (235 to 236 atoms): 90 to 304 s each on 16 vCPUs (AMD EPYC, AMD EPYC 9755).", "r²SCAN relaxation in our DFT code, 17 runs (236 atoms): 11 to 21 s each on one H100.", "r²SCAN single point with a search for lower states in our DFT code, 4 runs (236 atoms): 10 to 13 s each on one H100.", "HSE06 relaxation in our DFT code, 4 runs (236 atoms): 21 to 25 s each on one H100.", "HSE06 single point with a search for lower states in our DFT code, 3 runs (236 atoms): 34 to 36 s each on one H100.", "HISS single point with a search for lower states in our DFT code, 3 runs (236 atoms): 66 to 83 s each on one H100.", "TASK single point with a search for lower states in our DFT code, 3 runs (236 atoms): 12 to 13 s each on one H100."]}